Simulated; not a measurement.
{"formula": "Tl2CuBr4", "space_group": "P4/mmm", "property": "magnetic ordering temperature, exchange couplings and magnons", "method": {"name": "r²SCAN+U+rVV10 (U = 3 eV on Cu) fit to collinear orders' energies, with a classical Monte Carlo", "program": "The DFT code and UppASD 6.0.2", "known_error": "Our tests had too few crystals with such spins to give its error."}, "notes": ["The couplings are from the energies of collinear orders, with the relaxed crystal held. 14 runs were made, in cells of up to 28 atoms. The k-meshes have 24 to 63 points.", "The magnons are from linear spin-wave theory without anisotropy.", "Without a U, this fit gave KCuF₃ five times its measured temperature, so with spins on Cu its temperatures may be far too high.", "The Curie–Weiss temperature is much rougher than an ordering temperature, and can have the wrong sign where couplings compete.", "A coupling's neighbours are the number of such pairs that an atom of its first site has, on average.", "With the same couplings, quantum spins S would have mean-field and Curie–Weiss temperatures (S + 1)/S times as large as these classical ones.", "With a U the couplings and magnons may still be too strong. Classical spins order too low, which can hide that in the temperature.", "The values leave out spin–orbit coupling.", "The remaining notes are on the crystal's structure and ground state.", "A non-collinear magnetic order, of which none was calculated, may be lower.", "In our tests on five chlorides and bromides, the gap in r²SCAN with a U was up to 1.5 eV too narrow.", "r²SCAN+U+rVV10 can choose the wrong magnetic order, or give one to a crystal that really has none.", "Where Cu is beyond divalent, the gap and the moments can be false: r²SCAN with a U gave both to LaCuO₃, whose films are paramagnetic metals (Wang et al., arXiv:2504.07369, 2025)."], "values": {"neel_temperature_K": 64, "mean_field_temperature_K": 103, "curie_weiss_temperature_K": -103, "model_keeps_the_order": true, "magnon_bandwidth_meV": 53, "fastest_magnon_speed_km_per_s": 41, "slowest_magnon_speed_km_per_s": 8.2, "mean_spins_with_what_they_induce_μB": {"Cu": 1.0}, "chief_couplings": [{"pair": "Cu–Cu", "distance_Å": 4.23, "neighbours": 2, "spins": "opposed", "J_meV": -0.76}, {"pair": "Cu–Cu", "distance_Å": 7.42, "neighbours": 4, "spins": "opposed", "J_meV": -6.25}]}, "structure": {"cell": {"a": 7.419, "c": 4.233}, "sites": [["Tl", "2e", 0, 0.5, 0.5], ["Cu", "1a", 0, 0, 0], ["Br", "4j", 0.2311, 0.2311, 0]], "relaxed_in": "r²SCAN+U+rVV10 (U = 3 eV on Cu)", "starting_structure": "a calculated one, made by putting other elements into a structure from the Materials Project or the Crystallography Open Database and relaxing it with the learned potential PET-OMat"}, "ground_state": {"method": "r²SCAN+U+rVV10", "program": "dft", "energy_above_hull_meV_per_atom": 43, "magnetic_order": "antiferromagnetic"}, "notes_on_the_results": {"notes": ["They are fitted to E = −Σ J e·e over pairs of unit vectors, so a positive J favours parallel spins. There are 4 couplings, out to 8.5 Å, which take in those of longer bonds. Of the couplings, 2 are too small to tell from none, and taken as none. The fit misses the energies by 0.22 meV per spin, where those energies span 27 meV per spin.", "All of one atom's couplings add up to: Cu +26.5 meV. In such a sum each counts as positive where it favours this order. In the model, parallel spins lie 27 meV per spin above this order, with the structure held.", "In the model this order is stable against every small turn, so no spiral, canting or other order lies lower."]}, "run_times": {"this_property": ["r²SCAN+U+rVV10 single point, 6 runs (14 atoms, spin-polarised): from 31 s (45 k-points) to 47 s (63 k-points) on 4 vCPUs (Intel Xeon), summing to 3.9 min.", "r²SCAN+U+rVV10 single point, 8 runs (spin-polarised): from 8 s (28 atoms, 3×3×3 k-mesh) to 44 s (28 atoms, 24 k-points) on 16 vCPUs, summing to 2.8 min.", "UppASD, classical Heisenberg Monte Carlo temperature scan with the model's ground state and spin waves (2 spins and 6 couplings per cell, supercells of some thousands of spins): 20 s on 16 vCPUs (AMD EPYC).", "Together these used 66 vCPU-minutes."]}}